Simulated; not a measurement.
{"formula": "CaRuO4", "space_group": "Pbcn", "property": "a calculation that gave no result", "of": {"calculation": "magnetocrystalline anisotropy", "settings": {"functional": "r2SCAN", "self-consistent": false}}, "method": {"name": "magnetocrystalline anisotropy, for the crystal as relaxed in r²SCAN", "program": "dft"}, "notes": ["The remaining notes are on the crystal's structure and ground state.", "r²SCAN can choose the wrong magnetic order, or give one to a crystal that really has none."], "caution": "The crystal's structure or ground state is in some doubt; see the notes after the results.", "structure": {"cell": {"a": 5.239, "b": 12.071, "c": 4.989}, "sites": [["Ca", "4c", 0, 0.1454, 0.25], ["Ru", "4c", 0, 0.4151, 0.25], ["O", "8d", 0.2172, 0.4659, 0.514], ["O", "8d", 0.1938, 0.3124, 0.0898]], "relaxed_in": "r²SCAN", "starting_structure": "a calculated one from the Open Quantum Materials Database"}, "ground_state": {"method": "r²SCAN", "program": "dft", "energy_above_hull_meV_per_atom": 3, "magnetic_order": "antiferromagnetic"}, "notes_on_the_results": {"notes": ["The anisotropy is not settled, since the spins' response to spin–orbit coupling could not be solved in second variation. Self-consistent runs, which don't need that response, weren't made.", "The remaining notes are on the crystal's structure and ground state.", "Without a U, the gap in r²SCAN of a compound with moments on an open d shell can be several times too narrow.", "The ground state leaves out spin–orbit coupling, which is strong on Ru, and can change or remove the moments, and with them the order and any gap."]}, "run_times": {"this_calculation": ["r²SCAN single point with force-theorem magnetic anisotropy, stopped by an error (24 atoms, 64 k-points, spin-polarised): 86 s on 16 vCPUs (AMD EPYC).", "r²SCAN single point (24 atoms, 64 k-points, spin-polarised): 31 s on 16 vCPUs (AMD EPYC).", "pymatgen, Ewald sums of magnetic dipoles: 1 s on 4 vCPUs (AMD EPYC).", "Together these used 31 vCPU-minutes."]}}